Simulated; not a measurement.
{"formula": "SrRu2Al9", "space_group": "P6/mmm", "property": "electric field gradients and quadrupole couplings", "method": {"name": "r²SCAN", "program": "dft", "known_error": "In our tests on 74 crystals, 83 quadrupole couplings of various elements lay typically 10% from the measured ones, and within 25% four times in five, though small ones can be far off."}, "notes": ["The gradients are for atoms at rest. Vzz is the tensor's principal value of largest size. A coupling is the size of eQVzz/h, for the isotope's tabulated quadrupole moment Q (Stone, IAEA, INDC(NDS)-0833, 2021). A site's number counts its element's sites in the structure's order."], "caution": "Some of these results are doubtful; see the notes after them.", "values": {"sites": {"Sr": {"Vzz_1e21_V_per_m2": -1.92, "asymmetry": 0.0, "isotope": "87Sr", "quadrupole_coupling_size_MHz": 14.2, "highest_NQR_line_MHz": 2.36}, "Ru": {"Vzz_1e21_V_per_m2": 4.29, "asymmetry": 0.0, "isotope": "101Ru", "quadrupole_coupling_size_MHz": 47.7, "highest_NQR_line_MHz": 14.3}, "Al1": {"Vzz_1e21_V_per_m2": -7.11, "asymmetry": 0.26, "Vzz_axis": "at right angles to c (towards a neighbouring Ru)", "isotope": "27Al", "quadrupole_coupling_size_MHz": 25.2, "highest_NQR_line_MHz": 7.47}, "Al2": {"Vzz_1e21_V_per_m2": 1.27, "asymmetry": 0.74, "Vzz_axis": "at right angles to c", "isotope": "27Al", "quadrupole_coupling_size_MHz": 4.52, "highest_NQR_line_MHz": 1.25}}}, "structure": {"cell": {"a": 8.172, "c": 3.921}, "sites": [["Sr", "1a", 0, 0, 0], ["Ru", "2c", "1/3", "2/3", 0], ["Al", "3f", 0.5, 0, 0], ["Al", "6m", 0.2119, 0.4238, 0.5]], "relaxed_in": "r²SCAN", "starting_structure": "a calculated one from the Alexandria database"}, "ground_state": {"method": "r²SCAN", "program": "dft", "energy_above_hull_meV_per_atom": 50, "magnetic_order": "none"}, "notes_on_the_results": {"notes": ["By Löwdin's projections, Al1's p orbital along the axis of Vzz holds 0.85 electrons, and the two across it 0.60 each on average; Al2's p orbital along the axis of Vzz holds 0.68 electrons, and the two across it 0.73 each on average. These counts move charge from anions to cations, so they compare only between sites with like neighbours, and to about 0.03 electron. In our tests such counts followed large changes of a gradient, but not always those of about 10%.", "At Sr and Ru, a coarser mesh of k-points may change the gradient by up to a quarter, or by 0.04 × 10²¹ V/m² where it is small."]}, "run_times": {"this_property": ["r²SCAN single point with electric field gradients (12 atoms, 1,024 k-points): 6 s on 16 vCPUs (AMD EPYC).", "r²SCAN single point with electric field gradients (12 atoms, 468 k-points): 13 s on 4 vCPUs (AMD EPYC).", "r²SCAN single point (12 atoms, 468 k-points): 18 s on 4 vCPUs (AMD EPYC).", "Together these used 3.7 vCPU-minutes."]}}